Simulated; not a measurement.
{"formula": "Ba5InGa2", "space_group": "I4/mcm", "property": "a calculation that gave no result", "of": {"calculation": "magnetocrystalline anisotropy", "settings": {"functional": "r2SCAN", "self-consistent": false}}, "method": {"name": "magnetocrystalline anisotropy, for the crystal as relaxed in r²SCAN", "program": "dft"}, "caution": "The crystal's structure or ground state is in some doubt; see the notes after the results.", "structure": {"cell": {"a": 8.832, "c": 17.444}, "sites": [["Ba", "4c", 0, 0, 0], ["Ba", "16l", 0.1823, 0.6823, 0.1405], ["In", "4a", 0, 0, 0.25], ["Ga", "8h", 0.4008, 0.9008, 0]], "relaxed_in": "r²SCAN", "starting_structure": "a calculated one from the Alexandria database"}, "ground_state": {"method": "r²SCAN", "program": "dft", "energy_above_hull_meV_per_atom": 16, "magnetic_order": "ferromagnetic"}, "notes_on_the_results": {"notes": ["The anisotropy is not settled, since the spins' response to spin–orbit coupling could not be solved.", "The remaining notes are on the crystal's structure and ground state.", "DFT often gives a metal weak moments that the real one lacks, so this one's may not be real."]}, "run_times": {"this_calculation": ["r²SCAN single point with force-theorem magnetic anisotropy, stopped by an error (16 atoms, 75 k-points, spin-polarised): 89 s on 16 vCPUs (AMD EPYC)."]}}